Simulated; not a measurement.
{"pair": "Sr–La", "atomic_numbers": [38, 57], "series": ["Short-range repulsion between Sr and another atom", "Short-range repulsion between La and another atom"], "about": "The energy of two neutral atoms as they're pushed together, over that of the separate atoms in the same method. It sets how an ion scatters and slows in plasma etching, sputtering and implantation. Each value is that of the lowest electronic state found with the nuclei at rest. A real collision can be too fast to stay in that state, and can eject electrons, and in a solid the neighbours change the last few eV.", "method": "All-electron calculations in PySCF, spin-unrestricted, with scalar relativity (spin-free X2C), Gaussian nuclei, density fitting and no spin–orbit coupling. The basis is Dyall's uncontracted all-electron triple-zeta one, to which we added even-tempered diffuse functions, and d and f functions in its gaps. It has no counterpoise correction. Of the functionals, r²SCAN is the main one, and only ωB97M-V has a term for dispersion.", "search": "At each distance r²SCAN searched the spins and the numbers of filled σ, π, δ and φ orbitals, in the like double-zeta basis, with real orbitals and the symmetry C2v. It moved one electron at a time, tried the neighbouring distances' configurations and orbitals, and tried opposite spins on the two atoms. The other methods ranked up to twelve of its configurations within 2 eV of its lowest, in that basis. Its own lowest few and each of theirs were then run in the triple-zeta basis, where each method gives its lowest. They all start from r²SCAN's orbitals, so they can miss a state that it puts higher or lacks, as where Hartree–Fock would part the two spins further, or slide into another of the same symmetry. No solution's stability was tested, so one may be a saddle point, and too high. For each free atom, up to eight within 2 eV were run in every method. A d-block atom was also run from every high-spin filling of its s and d orbitals, and of their hybrids. Under about 100 eV, Hartree–Fock then made a like search of its own for the pair, and gives the lower of its two results. MP2 and CCSD(T) weren't run on that search's states.", "correlated_methods": "CCSD(T) is unrestricted MP2 in the triple-zeta basis, plus the difference between CCSD(T) and MP2 in the double-zeta one, without its highest empty orbitals. For the pair it's the lowest over the configurations that are lowest in r²SCAN, ωB97M-V or MP2. A run with an amplitude over 0.6 has broken down, and isn't counted, for the pair or for an atom. CCSD(T) also needs the same Hartree–Fock determinant in both bases. So under 100 eV it isn't given where a jump in the difference between their MP2 correlation energies suggests otherwise, as at about 0.2% of points. MP2 and CCSD(T) correlate the outer 21 of the 95 electrons, and are given only at distances where a gap still lies between those and the rest. In MP2 tests of four heavy pairs that freeze shallow shells, that raised the repulsion by up to 4% at 20 to 110 eV, and by up to 16% at a few eV.", "formulas": "ZBL, Kr–C and Molière aren't calculations of this pair. They're the general screened Coulomb formulas that simulators of sputtering and implantation use, with the last two on Firsov's screening length, as in SDTrimSP's manual (Mutzke et al., report IPP 2019-02).", "numerical_checks": "A sample of 89 pairs was searched again, about twice as widely. Atoms with open d shells are the hardest to search, and there is one such atom in 39 of those pairs, and two in 14. Of the sample's 1845 distances, the second search was over 0.05 eV lower at 5 (at worst by 0.08 eV, for Mg–La at 2.2 Å, or 4% of its energy of 2.11 eV), and the first at 4 (at worst by 0.12 eV, for Br–Zr at 2 Å, or 7.1% of its energy of -1.67 eV). At 24 test geometries of 12 pairs, a much finer grid, exact integrals on the same density, and dropping fewer nearly dependent functions each moved r²SCAN's repulsion by at most 0.004 eV, and at most 0.7%.", "lab_check": "This sort of pair hasn't been checked against measurements, which we have only for pairs of noble gases. Pairs of noble gases missed our check against 26 curves of 14 pairs, which were fitted to the scattering of fast beams between 1954 and 1974, and mostly come from one review (Leonas, Sov. Phys. Usp. 15, 266 (1973)). At the middles of those curves, from 0.4 to 78 eV, r²SCAN's closest approach is off by a mean 5.4% (the mark was 5%, the signed mean is +3.7% and the worst 13%), CCSD(T)'s by 5.4% and the ZBL formula's by 9.7%. In its changes between pairs, of a mean 0.61 Å, r²SCAN is off by 21% (the mark was a third), with the right sign in 219 of the 222 over 0.1 Å.", "doubts": ["CCSD(T) puts the free La atom's configuration that is lowest in r²SCAN 0.4 eV over another. So the two methods' curves end in unlike atoms, and r²SCAN's last few eV are less sure, as are the formulas' errors against them.", "Some of these results are doubtful; see the notes after them."], "free_atoms_in_r²SCAN": {"Sr": {"spin": 0, "highest_filled_level_eV": -3.58}, "La": {"spin": 3, "highest_filled_level_eV": -2.94, "spin_in_other_methods": {"LDA": 1, "PBE0": 1, "ωB97M-V": 1, "MP2": 1, "CCSD(T)": 1}}}, "energies_eV": [{"distance_Å": 0.35, "r²SCAN": 8259.2, "LDA": 8236.1, "PBE0": 8255.6, "ωB97M-V": 8261.1, "Hartree–Fock": 8280.5, "MP2": 8273.1, "CCSD(T)": 8274.9, "ZBL": 8525.9, "Kr–C": 7951.0, "Molière": 8924.7}, {"distance_Å": 0.4, "r²SCAN": 5647.8, "LDA": 5629.0, "PBE0": 5645.7, "ωB97M-V": 5650.2, "Hartree–Fock": 5668.3, "MP2": 5661.0, "CCSD(T)": 5662.8, "ZBL": 5892.3, "Kr–C": 5463.5, "Molière": 6411.5}, {"distance_Å": 0.45, "r²SCAN": 4037.5, "LDA": 4021.4, "PBE0": 4036.7, "ωB97M-V": 4040.5, "Hartree–Fock": 4059.7, "MP2": 4050.8, "CCSD(T)": 4052.8, "ZBL": 4186.6, "Kr–C": 3854.1, "Molière": 4706.1}, {"distance_Å": 0.5, "r²SCAN": 2991.5, "LDA": 2976.9, "PBE0": 2991.5, "ωB97M-V": 2994.8, "Hartree–Fock": 3014.5, "MP2": 3004.9, "CCSD(T)": 3005.8, "ZBL": 3042.4, "Kr–C": 2778.5, "Molière": 3509.2}, {"distance_Å": 0.6, "r²SCAN": 1726.6, "LDA": 1715.6, "PBE0": 1726.4, "ωB97M-V": 1729.2, "Hartree–Fock": 1745.5, "MP2": 1737.5, "ZBL": 1693.2, "Kr–C": 1521.2, "Molière": 2017.7}, {"distance_Å": 0.7, "r²SCAN": 1011.1, "LDA": 1002.2, "PBE0": 1011.2, "ωB97M-V": 1013.8, "Hartree–Fock": 1027.8, "MP2": 1020.5, "CCSD(T)": 1022.0, "ZBL": 993.2, "Kr–C": 878.2, "Molière": 1196.6}, {"distance_Å": 0.8, "r²SCAN": 615.6, "LDA": 608.2, "PBE0": 616.1, "ωB97M-V": 617.8, "Hartree–Fock": 631.0, "MP2": 622.6, "CCSD(T)": 624.4, "ZBL": 605.8, "Kr–C": 527.0, "Molière": 725.1}, {"distance_Å": 0.9, "r²SCAN": 396.1, "LDA": 390.5, "PBE0": 397.2, "ωB97M-V": 398.8, "Hartree–Fock": 410.7, "MP2": 403.1, "CCSD(T)": 404.7, "ZBL": 381.1, "Kr–C": 325.2, "Molière": 446.5}, {"distance_Å": 1.0, "r²SCAN": 265.5, "LDA": 260.9, "PBE0": 266.6, "ωB97M-V": 268.0, "Hartree–Fock": 279.1, "MP2": 271.3, "CCSD(T)": 273.5, "ZBL": 246.0, "Kr–C": 205.0, "Molière": 278.5}, {"distance_Å": 1.1, "r²SCAN": 182.0, "LDA": 177.9, "PBE0": 183.0, "ωB97M-V": 184.2, "Hartree–Fock": 194.4, "MP2": 187.1, "CCSD(T)": 189.0, "ZBL": 162.4, "Kr–C": 131.2, "Molière": 175.4}, {"distance_Å": 1.2, "r²SCAN": 126.1, "LDA": 122.1, "PBE0": 126.8, "ωB97M-V": 127.9, "Hartree–Fock": 137.2, "MP2": 129.8, "CCSD(T)": 131.6, "ZBL": 109.3, "Kr–C": 85.03, "Molière": 111.4}, {"distance_Å": 1.3, "r²SCAN": 87.47, "LDA": 84.48, "PBE0": 88.14, "ωB97M-V": 89.37, "Hartree–Fock": 96.57, "MP2": 91.06, "CCSD(T)": 92.37, "ZBL": 74.97, "Kr–C": 55.62, "Molière": 71.25}, {"distance_Å": 1.4, "r²SCAN": 60.65, "LDA": 58.27, "PBE0": 61.27, "ωB97M-V": 62.5, "Hartree–Fock": 68.44, "MP2": 63.8, "CCSD(T)": 64.97, "ZBL": 52.27, "Kr–C": 36.65, "Molière": 45.84}, {"distance_Å": 1.5, "r²SCAN": 42.4, "LDA": 40.24, "PBE0": 42.99, "ωB97M-V": 43.93, "Hartree–Fock": 49.23, "MP2": 44.98, "CCSD(T)": 46.04, "ZBL": 36.99, "Kr–C": 24.3, "Molière": 29.65}, {"distance_Å": 1.6, "r²SCAN": 29.75, "LDA": 27.8, "PBE0": 30.15, "ωB97M-V": 31.05, "Hartree–Fock": 35.83, "MP2": 31.89, "CCSD(T)": 32.81, "ZBL": 26.54, "Kr–C": 16.2, "Molière": 19.26}, {"distance_Å": 1.8, "r²SCAN": 14.26, "LDA": 12.86, "PBE0": 14.58, "ωB97M-V": 15.41, "Hartree–Fock": 19.06, "MP2": 15.84, "CCSD(T)": 16.6, "ZBL": 14.16, "Kr–C": 7.286, "Molière": 8.219}, {"distance_Å": 2.0, "r²SCAN": 6.563, "LDA": 5.574, "PBE0": 6.852, "ωB97M-V": 7.567, "Hartree–Fock": 10.23, "MP2": 7.925, "CCSD(T)": 8.369, "ZBL": 7.855, "Kr–C": 3.32, "Molière": 3.551}, {"distance_Å": 2.2, "r²SCAN": 2.835, "LDA": 2.089, "PBE0": 3.124, "ωB97M-V": 3.628, "Hartree–Fock": 5.543, "MP2": 3.938, "CCSD(T)": 4.269, "ZBL": 4.492, "Kr–C": 1.529, "Molière": 1.55}, {"distance_Å": 2.4, "r²SCAN": 1.092, "LDA": 0.497, "PBE0": 1.376, "ωB97M-V": 1.768, "Hartree–Fock": 3.057, "MP2": 2.06, "CCSD(T)": 2.157, "ZBL": 2.628, "Kr–C": 0.71, "Molière": 0.682}, {"distance_Å": 2.6, "r²SCAN": 0.236, "LDA": -0.254, "PBE0": 0.461, "ωB97M-V": 0.971, "Hartree–Fock": 1.746, "MP2": 1.456, "CCSD(T)": 1.208, "ZBL": 1.565, "Kr–C": 0.332, "Molière": 0.302}, {"distance_Å": 2.8, "r²SCAN": -0.267, "LDA": -0.654, "PBE0": -0.069, "ωB97M-V": 0.425, "Hartree–Fock": 1.01, "MP2": 0.898, "CCSD(T)": 0.683, "ZBL": 0.944, "Kr–C": 0.156, "Molière": 0.135}, {"distance_Å": 3.0, "r²SCAN": -0.521, "LDA": -0.839, "PBE0": -0.347, "ωB97M-V": 0.145, "Hartree–Fock": 0.549, "MP2": 0.534, "CCSD(T)": 0.334, "ZBL": 0.575, "Kr–C": 0.074, "Molière": 0.06}], "closest_approach": {"about": "The turning point of a head-on collision with that energy in the centre-of-mass frame, by interpolating each method's energies.", "values": [{"energy_eV": 1, "distance_Å": {"r²SCAN": 2.416, "LDA": 2.319, "PBE0": 2.468, "ωB97M-V": 2.591, "Hartree–Fock": 2.804, "MP2": 2.757, "CCSD(T)": 2.668, "ZBL": 2.777, "Kr–C": 2.31, "Molière": 2.307}, "formulas'_errors_in_%_of_r²SCAN's_distance": {"ZBL": 14.9, "Kr–C": -4.4, "Molière": -4.5}, "of_the_methods_but_Hartree–Fock": {"spread_in_%_of_r²SCAN's_distance": 18.2, "against_ZBL": "all stop the atoms closer together"}}, {"energy_eV": 3, "distance_Å": {"r²SCAN": 2.187, "LDA": 2.131, "PBE0": 2.21, "ωB97M-V": 2.252, "Hartree–Fock": 2.407, "MP2": 2.277, "CCSD(T)": 2.301, "ZBL": 2.35, "Kr–C": 2.026, "Molière": 2.041}, "formulas'_errors_in_%_of_r²SCAN's_distance": {"ZBL": 7.5, "Kr–C": -7.4, "Molière": -6.7}, "of_the_methods_but_Hartree–Fock": {"spread_in_%_of_r²SCAN's_distance": 7.8, "against_ZBL": "all stop the atoms closer together"}}, {"energy_eV": 10, "distance_Å": {"r²SCAN": 1.893, "LDA": 1.862, "PBE0": 1.901, "ωB97M-V": 1.922, "Hartree–Fock": 2.007, "MP2": 1.933, "CCSD(T)": 1.948, "ZBL": 1.917, "Kr–C": 1.72, "Molière": 1.754}, "formulas'_errors_in_%_of_r²SCAN's_distance": {"ZBL": 1.3, "Kr–C": -9.1, "Molière": -7.4}, "of_the_methods_but_Hartree–Fock": {"spread_in_%_of_r²SCAN's_distance": 4.5, "against_ZBL": "they disagree on the sign"}}, {"energy_eV": 30, "distance_Å": {"r²SCAN": 1.598, "LDA": 1.58, "PBE0": 1.601, "ωB97M-V": 1.61, "Hartree–Fock": 1.656, "MP2": 1.617, "CCSD(T)": 1.626, "ZBL": 1.563, "Kr–C": 1.449, "Molière": 1.497}, "formulas'_errors_in_%_of_r²SCAN's_distance": {"ZBL": -2.2, "Kr–C": -9.3, "Molière": -6.3}, "of_the_methods_but_Hartree–Fock": {"spread_in_%_of_r²SCAN's_distance": 2.9, "against_ZBL": "all stop the atoms farther apart"}}, {"energy_eV": 100, "distance_Å": {"r²SCAN": 1.263, "LDA": 1.254, "PBE0": 1.265, "ωB97M-V": 1.269, "Hartree–Fock": 1.29, "MP2": 1.274, "CCSD(T)": 1.277, "ZBL": 1.223, "Kr–C": 1.162, "Molière": 1.224}, "formulas'_errors_in_%_of_r²SCAN's_distance": {"ZBL": -3.2, "Kr–C": -8.0, "Molière": -3.1}, "of_the_methods_but_Hartree–Fock": {"spread_in_%_of_r²SCAN's_distance": 1.8, "against_ZBL": "all stop the atoms farther apart"}}, {"energy_eV": 300, "distance_Å": {"r²SCAN": 0.969, "LDA": 0.965, "PBE0": 0.97, "ωB97M-V": 0.971, "Hartree–Fock": 0.981, "MP2": 0.974, "CCSD(T)": 0.976, "ZBL": 0.954, "Kr–C": 0.917, "Molière": 0.984}, "formulas'_errors_in_%_of_r²SCAN's_distance": {"ZBL": -1.5, "Kr–C": -5.3, "Molière": 1.6}, "of_the_methods_but_Hartree–Fock": {"spread_in_%_of_r²SCAN's_distance": 1.2, "against_ZBL": "all stop the atoms farther apart"}}, {"energy_eV": 1000, "distance_Å": {"r²SCAN": 0.702, "LDA": 0.7, "PBE0": 0.702, "ωB97M-V": 0.703, "Hartree–Fock": 0.705, "MP2": 0.704, "CCSD(T)": 0.704, "ZBL": 0.699, "Kr–C": 0.676, "Molière": 0.735}, "formulas'_errors_in_%_of_r²SCAN's_distance": {"ZBL": -0.5, "Kr–C": -3.8, "Molière": 4.7}, "of_the_methods_but_Hartree–Fock": {"spread_in_%_of_r²SCAN's_distance": 0.6, "against_ZBL": "all stop the atoms farther apart"}}, {"energy_eV": 3000, "distance_Å": {"r²SCAN": 0.4995, "LDA": 0.4987, "PBE0": 0.4995, "ωB97M-V": 0.4997, "Hartree–Fock": 0.501, "MP2": 0.5, "CCSD(T)": 0.5, "ZBL": 0.502, "Kr–C": 0.488, "Molière": 0.528}, "formulas'_errors_in_%_of_r²SCAN's_distance": {"ZBL": 0.6, "Kr–C": -2.3, "Molière": 5.6}, "of_the_methods_but_Hartree–Fock": {"spread_in_%_of_r²SCAN's_distance": 0.3, "against_ZBL": "all stop the atoms closer together"}}]}, "momentum_transfer_cross_section": {"about": "The classical scattering integral of 1 − cos θ over the impact area, at that energy in the centre-of-mass frame, by our own quadrature. A calculated curve counts only where it's positive, so the pair's attraction is left out. The nuclear stopping is the energy that the moving atom loses to one at rest, integrated over the impact area, and so is that area times half its loss in a head-on collision. It's for the elements' mean masses, and leaves out electronic stopping.", "values": [{"energy_eV": 100, "area_Å²": {"r²SCAN": 5.83, "LDA": 5.74, "PBE0": 5.85, "ωB97M-V": 5.88, "CCSD(T)": 5.97, "ZBL": 5.44, "Kr–C": 4.85, "Molière": 5.31}, "formulas'_errors_in_%_of_r²SCAN's_area": {"ZBL": -6.7, "Kr–C": -16.8, "Molière": -8.9}, "nuclear_stopping": {"Sr on La": {"energy_in_the_laboratory_eV": 163, "eV_Å²": {"r²SCAN": 451.0, "ZBL": 421.0}}, "La on Sr": {"energy_in_the_laboratory_eV": 259, "eV_Å²": {"r²SCAN": 715.0, "ZBL": 667.0}}}}, {"energy_eV": 300, "area_Å²": {"r²SCAN": 3.57, "LDA": 3.53, "PBE0": 3.57, "ωB97M-V": 3.58, "CCSD(T)": 3.62, "ZBL": 3.38, "Kr–C": 3.11, "Molière": 3.53}, "formulas'_errors_in_%_of_r²SCAN's_area": {"ZBL": -5.3, "Kr–C": -12.9, "Molière": -1.1}, "nuclear_stopping": {"Sr on La": {"energy_in_the_laboratory_eV": 489, "eV_Å²": {"r²SCAN": 828.0, "ZBL": 783.0}}, "La on Sr": {"energy_in_the_laboratory_eV": 776, "eV_Å²": {"r²SCAN": 1310.0, "ZBL": 1240.0}}}}, {"energy_eV": 1000, "area_Å²": {"r²SCAN": 1.9, "LDA": 1.89, "PBE0": 1.9, "ωB97M-V": 1.9, "CCSD(T)": 1.91, "ZBL": 1.87, "Kr–C": 1.75, "Molière": 2.06}, "formulas'_errors_in_%_of_r²SCAN's_area": {"ZBL": -1.4, "Kr–C": -7.9, "Molière": 8.3}, "nuclear_stopping": {"Sr on La": {"energy_in_the_laboratory_eV": 1631, "eV_Å²": {"r²SCAN": 1470.0, "ZBL": 1450.0}}, "La on Sr": {"energy_in_the_laboratory_eV": 2585, "eV_Å²": {"r²SCAN": 2330.0, "ZBL": 2300.0}}}}, {"energy_eV": 3000, "area_Å²": {"r²SCAN": 1.01, "LDA": 1.01, "PBE0": 1.01, "ωB97M-V": 1.01, "CCSD(T)": 1.01, "ZBL": 1.01, "Kr–C": 0.948, "Molière": 1.12}, "formulas'_errors_in_%_of_r²SCAN's_area": {"ZBL": -0.5, "Kr–C": -6.3, "Molière": 10.9}, "nuclear_stopping": {"Sr on La": {"energy_in_the_laboratory_eV": 4892, "eV_Å²": {"r²SCAN": 2350.0, "ZBL": 2340.0}}, "La on Sr": {"energy_in_the_laboratory_eV": 7756, "eV_Å²": {"r²SCAN": 3720.0, "ZBL": 3700.0}}}}]}, "electronic_states": {"about": "In r²SCAN. The screening is the energy as a share of the bare nuclei's repulsion. The spin is the excess of electrons with one spin over those with the other, or 2S. Where S² is well over S(S + 1), the determinant mixes several spin states, and its spin needn't be the true ground state's. Other methods' spins are given where their lowest configuration's differs. A dipole is positive if the second atom's end is. The next configuration's energy is over the lowest's, and is given only where one that was run lies within 1 eV. It has to differ in its numbers of σ, π, δ or φ electrons, or of doubly filled orbitals.", "values": [{"distance_Å": 0.35, "screening": 0.0927, "electrons": "36 σ, 39 π, 16 δ, 4 φ", "spin": 1, "S²": 0.76, "highest_filled_level_eV": -4.54, "dipole_D": -0.65, "next_configuration_eV": 0.09, "starts_tried": 7}, {"distance_Å": 0.4, "screening": 0.0724, "electrons": "36 σ, 39 π, 16 δ, 4 φ", "spin": 1, "S²": 0.75, "highest_filled_level_eV": -3.52, "dipole_D": -2.0, "starts_tried": 11}, {"distance_Å": 0.45, "screening": 0.0583, "electrons": "36 σ, 39 π, 16 δ, 4 φ", "spin": 1, "S²": 0.75, "highest_filled_level_eV": -3.47, "dipole_D": -2.13, "starts_tried": 17}, {"distance_Å": 0.5, "screening": 0.048, "electrons": "36 σ, 39 π, 16 δ, 4 φ", "spin": 1, "S²": 0.76, "highest_filled_level_eV": -3.83, "dipole_D": -1.7, "spin_in_other_methods": {"Hartree–Fock": 3}, "next_configuration_eV": 0.8, "starts_tried": 25}, {"distance_Å": 0.6, "screening": 0.0332, "electrons": "36 σ, 40 π, 18 δ, 1 φ", "spin": 3, "S²": 3.76, "highest_filled_level_eV": -3.13, "dipole_D": -1.25, "spin_in_other_methods": {"Hartree–Fock": 1, "MP2": 1}, "next_configuration_eV": 0.66, "starts_tried": 25}, {"distance_Å": 0.7, "screening": 0.0227, "electrons": "37 σ, 40 π, 18 δ", "spin": 3, "S²": 3.76, "highest_filled_level_eV": -3.04, "dipole_D": -0.27, "next_configuration_eV": 0.61, "starts_tried": 22}, {"distance_Å": 0.8, "screening": 0.0158, "electrons": "38 σ, 41 π, 16 δ", "spin": 1, "S²": 0.83, "highest_filled_level_eV": -2.65, "dipole_D": -0.15, "next_configuration_eV": 0.81, "starts_tried": 17}, {"distance_Å": 0.9, "screening": 0.0114, "electrons": "37 σ, 42 π, 16 δ", "spin": 3, "S²": 3.76, "highest_filled_level_eV": -3.0, "dipole_D": 1.92, "next_configuration_eV": 0.91, "starts_tried": 17}, {"distance_Å": 1.0, "screening": 0.00851, "electrons": "37 σ, 42 π, 16 δ", "spin": 3, "S²": 3.76, "highest_filled_level_eV": -3.23, "dipole_D": 2.74, "starts_tried": 16}, {"distance_Å": 1.1, "screening": 0.00642, "electrons": "37 σ, 42 π, 16 δ", "spin": 3, "S²": 3.77, "highest_filled_level_eV": -3.56, "dipole_D": 3.22, "starts_tried": 18}, {"distance_Å": 1.2, "screening": 0.00485, "electrons": "38 σ, 41 π, 16 δ", "spin": 1, "S²": 0.78, "highest_filled_level_eV": -3.2, "dipole_D": 2.16, "spin_in_other_methods": {"Hartree–Fock": 3}, "next_configuration_eV": 0.03, "starts_tried": 20}, {"distance_Å": 1.3, "screening": 0.00365, "electrons": "39 σ, 42 π, 14 δ", "spin": 5, "S²": 8.77, "highest_filled_level_eV": -3.77, "dipole_D": 0.62, "next_configuration_eV": 0.26, "starts_tried": 24}, {"distance_Å": 1.4, "screening": 0.00272, "electrons": "39 σ, 42 π, 14 δ", "spin": 5, "S²": 8.76, "highest_filled_level_eV": -3.52, "dipole_D": 0.84, "next_configuration_eV": 0.49, "starts_tried": 19}, {"distance_Å": 1.5, "screening": 0.00204, "electrons": "39 σ, 42 π, 14 δ", "spin": 5, "S²": 8.76, "highest_filled_level_eV": -3.26, "dipole_D": 0.91, "spin_in_other_methods": {"LDA": 3, "ωB97M-V": 3, "MP2": 3, "CCSD(T)": 3}, "next_configuration_eV": 0.21, "starts_tried": 21}, {"distance_Å": 1.6, "screening": 0.00153, "electrons": "40 σ, 42 π, 13 δ", "spin": 3, "S²": 3.76, "highest_filled_level_eV": -3.21, "dipole_D": 0.81, "spin_in_other_methods": {"Hartree–Fock": 5}, "next_configuration_eV": 0.03, "starts_tried": 24}, {"distance_Å": 1.8, "screening": 0.000823, "electrons": "40 σ, 42 π, 13 δ", "spin": 3, "S²": 3.77, "highest_filled_level_eV": -2.79, "dipole_D": 0.0, "next_configuration_eV": 0.4, "starts_tried": 21}, {"distance_Å": 2.0, "screening": 0.000421, "electrons": "40 σ, 42 π, 13 δ", "spin": 3, "S²": 3.78, "highest_filled_level_eV": -2.47, "dipole_D": -0.56, "next_configuration_eV": 0.46, "starts_tried": 16}, {"distance_Å": 2.2, "screening": 0.0002, "electrons": "40 σ, 42 π, 13 δ", "spin": 3, "S²": 3.82, "highest_filled_level_eV": -2.44, "dipole_D": -0.45, "spin_in_other_methods": {"LDA": 1, "ωB97M-V": 1, "MP2": 1, "CCSD(T)": 1}, "next_configuration_eV": 0.31, "starts_tried": 19}, {"distance_Å": 2.4, "screening": 8.4e-05, "electrons": "40 σ, 42 π, 13 δ", "spin": 3, "S²": 4.0, "highest_filled_level_eV": -2.67, "dipole_D": 0.95, "spin_in_other_methods": {"LDA": 1, "PBE0": 1, "ωB97M-V": 1, "CCSD(T)": 1}, "next_configuration_eV": 0.14, "starts_tried": 19}, {"distance_Å": 2.6, "screening": 1.97e-05, "electrons": "40 σ, 42 π, 13 δ", "spin": 3, "S²": 4.15, "highest_filled_level_eV": -2.79, "dipole_D": 1.87, "spin_in_other_methods": {"ωB97M-V": 1, "CCSD(T)": 1}, "next_configuration_eV": 0.02, "starts_tried": 18}, {"distance_Å": 2.8, "screening": -2.4e-05, "electrons": "41 σ, 42 π, 12 δ", "spin": 3, "S²": 4.08, "highest_filled_level_eV": -2.76, "dipole_D": 0.75, "next_configuration_eV": 0.03, "starts_tried": 18}, {"distance_Å": 3.0, "screening": -5.01e-05, "electrons": "41 σ, 42 π, 12 δ", "spin": 3, "S²": 4.19, "highest_filled_level_eV": -2.67, "dipole_D": 1.56, "next_configuration_eV": 0.01, "starts_tried": 18}]}, "convergence_with_the_basis": [{"distance_Å": 0.5, "r²SCAN_eV": {"double_zeta": 3035.2, "triple_zeta": 2991.5, "quadruple_zeta": 2976.5}, "triple_over_quadruple_in_%": 0.5}, {"distance_Å": 1.0, "r²SCAN_eV": {"double_zeta": 269.3, "triple_zeta": 265.5, "quadruple_zeta": 263.5}, "triple_over_quadruple_in_%": 0.7}, {"distance_Å": 1.6, "r²SCAN_eV": {"double_zeta": 30.1, "triple_zeta": 29.75, "quadruple_zeta": 29.43}, "triple_over_quadruple_in_%": 1.1}, {"distance_Å": 2.2, "r²SCAN_eV": {"double_zeta": 2.936, "triple_zeta": 2.835, "quadruple_zeta": 2.752}, "triple_over_quadruple_in_%": 3.0}], "against_VASP": {"about": "How close VASP's PAW files can come. These are other runs than those above: r²SCAN without spin and with Fermi smearing of 0.3 eV, for the pair and its atoms, so that both codes treat spin and occupations alike. The values are free energies. VASP had its PBE-made files, a cubic box of 11 Å and the stated cutoff. Its error is against PySCF with all electrons, and includes those of its frozen cores, its overlapping spheres, its cutoff and its box, and that of PySCF's basis. The box's reached 3.5% in tests with Cs, at 3 eV. VASP's error is given as a percentage only where the all-electron repulsion is over 3 eV. A null is a run that didn't converge or finish, as VASP's may not where its spheres overlap far.", "values": [{"distance_Å": 1.0, "all_electrons_eV": 266.1, "VASP_eV": {"Sr_sv and La_s at 400 eV": 259.3, "Sr_sv and La at 400 eV": 148.6, "Sr_sv_GW and La_GW at 900 eV": 261.0}, "error_in_%": {"Sr_sv and La_s at 400 eV": -2.5, "Sr_sv and La at 400 eV": -44.2, "Sr_sv_GW and La_GW at 900 eV": -1.9}}, {"distance_Å": 1.1, "all_electrons_eV": 182.5, "VASP_eV": {"Sr_sv and La_s at 400 eV": 188.8, "Sr_sv and La at 400 eV": 106.0, "Sr_sv_GW and La_GW at 900 eV": 181.7}, "error_in_%": {"Sr_sv and La_s at 400 eV": 3.4, "Sr_sv and La at 400 eV": -41.9, "Sr_sv_GW and La_GW at 900 eV": -0.4}}, {"distance_Å": 1.2, "all_electrons_eV": 125.9, "VASP_eV": {"Sr_sv and La_s at 400 eV": 137.4, "Sr_sv and La at 400 eV": 89.25, "Sr_sv_GW and La_GW at 900 eV": 127.3}, "error_in_%": {"Sr_sv and La_s at 400 eV": 9.1, "Sr_sv and La at 400 eV": -29.1, "Sr_sv_GW and La_GW at 900 eV": 1.0}}, {"distance_Å": 1.3, "all_electrons_eV": 87.66, "VASP_eV": {"Sr_sv and La_s at 400 eV": 99.86, "Sr_sv and La at 400 eV": 78.79, "Sr_sv_GW and La_GW at 900 eV": 89.73}, "error_in_%": {"Sr_sv and La_s at 400 eV": 13.9, "Sr_sv and La at 400 eV": -10.1, "Sr_sv_GW and La_GW at 900 eV": 2.4}}, {"distance_Å": 1.4, "all_electrons_eV": 61.13, "VASP_eV": {"Sr_sv and La_s at 400 eV": 72.55, "Sr_sv and La at 400 eV": 61.99, "Sr_sv_GW and La_GW at 900 eV": 63.02}, "error_in_%": {"Sr_sv and La_s at 400 eV": 18.7, "Sr_sv and La at 400 eV": 1.4, "Sr_sv_GW and La_GW at 900 eV": 3.1}}, {"distance_Å": 1.5, "all_electrons_eV": 42.62, "VASP_eV": {"Sr_sv and La_s at 400 eV": 52.55, "Sr_sv and La at 400 eV": 45.1, "Sr_sv_GW and La_GW at 900 eV": 43.95}, "error_in_%": {"Sr_sv and La_s at 400 eV": 23.3, "Sr_sv and La at 400 eV": 5.8, "Sr_sv_GW and La_GW at 900 eV": 3.1}}, {"distance_Å": 1.6, "all_electrons_eV": 29.83, "VASP_eV": {"Sr_sv and La_s at 400 eV": 37.4, "Sr_sv and La at 400 eV": 31.88, "Sr_sv_GW and La_GW at 900 eV": 30.52}, "error_in_%": {"Sr_sv and La_s at 400 eV": 25.4, "Sr_sv and La at 400 eV": 6.9, "Sr_sv_GW and La_GW at 900 eV": 2.3}}, {"distance_Å": 1.8, "all_electrons_eV": 14.55, "VASP_eV": {"Sr_sv and La_s at 400 eV": 17.55, "Sr_sv and La at 400 eV": 15.31, "Sr_sv_GW and La_GW at 900 eV": 14.56}, "error_in_%": {"Sr_sv and La_s at 400 eV": 20.6, "Sr_sv and La at 400 eV": 5.2, "Sr_sv_GW and La_GW at 900 eV": 0.1}}, {"distance_Å": 2.0, "all_electrons_eV": 6.831, "VASP_eV": {"Sr_sv and La_s at 400 eV": 7.674, "Sr_sv and La at 400 eV": 7.066, "Sr_sv_GW and La_GW at 900 eV": 6.765}, "error_in_%": {"Sr_sv and La_s at 400 eV": 12.3, "Sr_sv and La at 400 eV": 3.4, "Sr_sv_GW and La_GW at 900 eV": -1.0}}, {"distance_Å": 2.2, "all_electrons_eV": 2.965, "VASP_eV": {"Sr_sv and La_s at 400 eV": 3.272, "Sr_sv and La at 400 eV": 3.043, "Sr_sv_GW and La_GW at 900 eV": 2.936}}, {"distance_Å": 2.4, "all_electrons_eV": 1.12, "VASP_eV": {"Sr_sv and La_s at 400 eV": 1.262, "Sr_sv and La at 400 eV": 1.132, "Sr_sv_GW and La_GW at 900 eV": 1.097}}]}, "notes_on_the_results": {"doubts": ["CCSD(T) gave no result at 0.6 Å, as it or its Hartree–Fock run didn't converge, or its frozen orbitals had no gap above them in the smaller basis.", "At 0.5, 2.4, 2.6, 2.8, 3 Å a coupled-cluster amplitude is over 0.25, so one determinant describes the pair poorly, and MP2 and CCSD(T) are less sure there."]}, "run_times": ["a free atom's levels in PySCF, in r²SCAN and then Hartree–Fock, to choose its frozen core, 2 runs (1 atoms): 3 to 38 s each on 16 vCPUs (AMD EPYC).", "all-electron runs of a free atom in PySCF: a search of its configurations in r²SCAN, and then LDA, PBE0, ωB97M-V, Hartree–Fock, MP2 and CCSD(T), 2 runs (1 atoms): 34 to 1,109 s each on 16 vCPUs (AMD EPYC, Intel Xeon).", "all-electron runs of the pair at each distance in PySCF: a search of its configurations in r²SCAN, and then LDA, PBE0, ωB97M-V, Hartree–Fock, MP2 and CCSD(T) (2 atoms): 8,757 s on 32 vCPUs (AMD EPYC).", "a search of the pair's configurations, in all-electron Hartree–Fock in PySCF (2 atoms): 14,020 s on 16 vCPUs (AMD EPYC).", "all-electron runs of a free atom in PySCF, from each high-spin filling of its s and d orbitals: r²SCAN, LDA, PBE0, ωB97M-V, Hartree–Fock, MP2 and CCSD(T) (1 atoms): 570 s on 16 vCPUs (AMD EPYC).", "all-electron r²SCAN single points without spin in PySCF, of the pair and its atoms (2 atoms): 270 s on 16 vCPUs (Intel Xeon)."]}